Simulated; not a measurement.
{"formula": "Au2InGa3", "space_group": "P-1", "property": "orbital make-up of the electronic states", "method": {"name": "r²SCAN, with Löwdin's projections of the states", "program": "our DFT code", "known_error": "In our tests on 61 crystals, our DFT code and VASP agreed within 0.05 eV on a centre and 1 point on a share nine times in ten, but another choice of orbitals often changes a share by 10 to 60% of itself, and typically moves a centre by 0.1 eV, or by 0.3 for an early metal's d and 0.7 for a metal's p."}, "notes": ["Our DFT code projects the states on free atoms' orbitals, made orthogonal by Löwdin's method, and our own script averages over energy, so counts and shares are approximate.", "A shell's centre is the mean energy of the middle 80% of its filled states, over all its element's atoms, and its marks are the means around their 10% and 90% points. Its count includes its share of the bonds, so a formally empty shell has one too.", "Energies are from the Fermi level, and states are counted down to −12 eV, or −17 for In 5s, In 5p, Ga 4s and Ga 4p. A shell may have gaps between its marks, so its centre is a mean and needn't be a level. Weight in a distant band can pull a mark far out, and the centre too.", "Densities of states are of both spins, and are converged to about 5%, except beside narrow peaks and in dips. Those at the Fermi level are averaged over about 0.1 eV, so beside a steep edge they take in its tail.", "The rest of the states lies in shells that aren't named, such as most elements' outer s, or in no orbital, as between the atoms. Most metals' empty p shells aren't projected on, so their neighbours' counts and shares take in part of that weight.", "These states are calculated without spin–orbit coupling, which would split Au 5d and In 5p."], "caution": "The crystal's structure or ground state is in some doubt; see the notes after the results.", "values": {"filled_shells": {"Au 5d": {"electrons_per_atom": 9.5, "centre_eV": -5.34, "lower_mark_eV": -6.6, "upper_mark_eV": -3.9}, "In 5s": {"electrons_per_atom": 1.3, "centre_eV": -4.89, "lower_mark_eV": -8.8, "upper_mark_eV": -1.0}, "In 5p": {"electrons_per_atom": 1.8, "centre_eV": -4.1, "lower_mark_eV": -8.7, "upper_mark_eV": -0.6}, "Ga 4s": {"electrons_per_atom": 1.3, "centre_eV": -6.08, "lower_mark_eV": -9.7, "upper_mark_eV": -1.3}, "Ga 4p": {"electrons_per_atom": 2.0, "centre_eV": -3.93, "lower_mark_eV": -8.4, "upper_mark_eV": -0.6}}, "states_at_the_fermi_level_per_eV_per_atom": 0.32, "mean_states_per_eV_per_atom_in_ranges_from_the_fermi_level": {"−1.5 to 0 eV": 0.36, "−0.3 to 0 eV": 0.34, "0 to 0.3 eV": 0.29, "0 to 1.5 eV": 0.31}, "shares_at_the_fermi_level_percent": {"Ga 4p": 46, "In 5p": 15, "Ga 4s": 14, "Au 5d": 8, "In 5s": 7, "the rest": 9}, "states_at_the_fermi_level_per_eV_per_atom_of_its_element": {"Au 5d": 0.078, "In 5s": 0.13, "In 5p": 0.29, "Ga 4s": 0.091, "Ga 4p": 0.29}}, "structure": {"cell": {"a": 3.912, "b": 8.271, "c": 8.328, "alpha": 61.37, "beta": 80.84, "gamma": 89.52}, "sites": [["Au", "2i", 0.0015, 0.308, -0.0046], ["Au", "2i", 0.3288, 0.7823, 0.4465], ["In", "2i", 0.3988, 0.3745, 0.2204], ["Ga", "2i", 0.1451, 0.9685, 0.6571], ["Ga", "2i", 0.1662, 0.3983, 0.6352], ["Ga", "2i", 0.4522, 0.8333, 0.1022]], "relaxed_in": "r²SCAN", "starting_structure": "a calculated one from the Alexandria database"}, "ground_state": {"method": "r²SCAN", "program": "our DFT code", "energy_above_hull_meV_per_atom": 101, "magnetic_order": "none"}, "notes_on_the_results": {"notes": ["Within 1.5 eV of the Fermi level the density of states, per eV and atom and averaged over about 0.1 eV, is highest (0.39) at −0.60 eV. Within 1.5 eV of the Fermi level it is lowest (0.29) at +0.25 eV.", "The remaining notes are on the crystal's structure and ground state.", "Another structure of this formula, one from OQMD in space group P-4m2, lies 77 meV per atom below the crystal."]}, "run_times": {"this_property": ["Our DFT code, r²SCAN single point with density of states (12 atoms, 225 k-points, 1,377-point k-mesh for the density of states): 2.1 min on 16 vCPUs (Intel Xeon)."]}}